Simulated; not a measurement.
{"formula": "Mg2FeCo3", "space_group": "R-3m", "property": "plasma frequency and Fermi velocity", "method": {"name": "r²SCAN", "program": "The DFT code and BoltzTraP2 26.3.1", "known_error": "In our tests on 28 metals, its plasma frequencies missed the measured ones by 13% in the median and were mostly too high, most of all in the magnets Fe and FeSn, at 1.7 and 2.6 times the measured."}, "notes": ["BoltzTraP2 interpolated the bands from 1834 irreducible k-points. The sums over the Fermi surface are at 300 K, without spin–orbit coupling. The plasma frequency is Drude's, unscreened. All electrons are taken to have one mean free path λ, which isn't calculated. Correlations that make electrons heavier are left out.", "These are the figures of the magnetic order that is given, and can change much with that order.", "The remaining notes are on the crystal's structure and ground state.", "r²SCAN puts the magnetic metals Cr, Fe and Co too low in energy beside many of their compounds, so one that has been made can seem unstable, most of all where that element is among its competing phases.", "r²SCAN can give a metal moments that are too large, or that the real one lacks, and can choose the wrong order."], "values": {"plasma_frequency_eV": 6.19, "rms_fermi_velocity_1e5_m_per_s": 5.9, "resistivity_times_mean_free_path_1e-16_ohm_m2": 9.38, "lowest_plasma_frequency_eV": 6.16, "highest_plasma_frequency_eV": 6.24, "resistivity_times_mean_free_path_along_best_axis_1e-16_ohm_m2": 8.85, "resistivity_times_mean_free_path_along_worst_axis_1e-16_ohm_m2": 9.68, "spin_polarisation_of_current_percent": 63}, "structure": {"cell": {"a": 4.862, "c": 11.921}, "sites": [["Mg", "6c", 0, 0, 0.3767], ["Fe", "3a", 0, 0, 0], ["Co", "9d", 0.5, 0, 0.5]], "relaxed_in": "r²SCAN", "starting_structure": "a calculated one from the Alexandria database"}, "ground_state": {"method": "r²SCAN", "program": "dft", "energy_above_hull_meV_per_atom": 99, "magnetic_order": "ferromagnetic"}, "notes_on_the_results": {"notes": ["The plasma frequency is 6.16 eV in the ab plane and 6.24 along c, with a root mean square of 6.19.", "The resistivity times λ is 9.68 × 10⁻¹⁶ Ω m² in the ab plane and 8.85 along c, with a harmonic mean of 9.38.", "The mean plasma frequency is 5.59 eV for the majority spin and 2.65 eV for the minority spin, which add in squares. In these sums the two spins have 0.15 and 0.42 states per eV and atom, with root-mean-square velocities of 10.3 and 2.96 × 10⁵ m/s. With one relaxation time, the current's spin polarisation is 63%, in favour of the majority spin."]}, "run_times": {"this_property": ["r²SCAN single point with band energies, 9 runs (6 atoms, 10×10×10 k-mesh, spin-polarised): from 8 s (bands at 111 k-points) to 23 s (bands at 670 k-points) on 16 vCPUs (AMD EPYC), summing to 2.0 min.", "BoltzTraP2, band interpolation and Boltzmann transport, 4 runs (6 atoms, 14 bands): from 25 s (288 irreducible k-points) to 59 s (1,834 irreducible k-points) on 4 vCPUs (AMD EPYC), summing to 2.3 min.", "Together these used 42 vCPU-minutes."]}}